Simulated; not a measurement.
{"formula": "LaInSe2", "space_group": "Amm2", "property": "second-order optical susceptibility", "method": {"name": "r²SCAN perturbation theory to third order, for the electrons at low frequency with the ions held, on the structure from r²SCAN+rVV10", "program": "The DFT code, with our own scripts for the figures over directions", "known_error": "The error of these figures isn't known, since our tests against measurement counted no such run."}, "notes": ["The response has local fields but no excitons, and keeps r²SCAN's own gap, which is about 0.5 eV on its k-mesh, though a mesh can miss the band edges."], "caution": "Some of these results are doubtful; see the notes after them.", "values": {"powder_d_pm_per_V": null, "largest_d_with_pump_and_harmonic_polarised_alike_pm_per_V": null}, "structure": {"cell": {"a": 4.424, "b": 4.167, "c": 11.365}, "sites": [["La", "2a", 0, 0, 0], ["In", "2b", 0.5, 0, 0.2112], ["Se", "2a", 0, 0, 0.7139], ["Se", "2b", 0.5, 0, 0.4428]], "relaxed_in": "r²SCAN+rVV10", "starting_structure": "a calculated one from the Alexandria database"}, "ground_state": {"method": "r²SCAN+rVV10", "program": "dft", "energy_above_hull_meV_per_atom": 22, "magnetic_order": "none"}, "notes_on_the_results": {"notes": ["This run failed a check, so its figures are only in these notes, as calculated, and aren't given as values. In r²SCAN+rVV10 the gap is only 0.17 eV, under our limit of 0.3 eV, below which a response of third order may be far off. In r²SCAN+rVV10 the least direct gap is only 0.60 eV, under our limit of 0.7 eV, below which a response of third order depends strongly on the gap, and may not be converged.", "d = χ⁽²⁾/2 in pm/V, with x, y and z along a, b and c: d₃₁ = +77.8, d₃₂ = +49.2, d₃₃ = −37.2, and symmetry gives the rest.", "Kurtz and Perry's root mean square over orientations, as for a powder, is 60.7 pm/V. With the pump and its harmonic polarised alike, d reaches 83.5 pm/V, at θ = 58° from z and φ = 0° from x.", "The electrons' refractive index at low frequency is 4.467 for light polarised along a, 3.831 along b and 3.331 along c. Miller's ratio, the powder's d over the cube of the mean susceptibility of 14.2, is 0.021 pm/V. The run bounds its own numerical error at 0.49 pm/V in an entry of d.", "A vibration at Γ is imaginary, at 20i cm⁻¹, so in r²SCAN+rVV10 the crystal would distort, unless zero-point motion or heat holds it. The values are for the structure as it stands.", "The remaining notes are on the crystal's structure and ground state.", "In r²SCAN+rVV10, a gap as narrow as this crystal's is often half the real one, or less."]}, "run_times": {"this_property": ["r²SCAN DFPT Raman tensors and χ⁽²⁾ with their ground state (4 atoms, 180 k-points, 10×10×10 k-mesh for the density and further k-points of its own for the field's response): 14 min on 16 vCPUs (Intel Xeon)."]}}